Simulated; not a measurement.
{"formula": "ZrSi", "space_group": "Pnma", "property": "relaxed structure and ground state", "method": {"name": "r²SCAN", "program": "ABINIT 10.8.3", "in_general": "The crystal is relaxed with density functional theory in ABINIT, a plane-wave PAW code, using r²SCAN, a meta-GGA functional, with spin. DFT starts from a learned potential's guess (PET-MAD or PET-OMat) where that lies near the starting structure, and from the starting structure too where the guess goes far. A few collinear magnetic orders are tried wherever a moment survives, and the relaxation keeps the starting symmetry unless such an order lowers it. All this is at 0 K, for perfectly ordered crystals, without zero-point energy, spin–orbit coupling, a Hubbard U or long-range dispersion forces. ABINIT's PAW files are the JTH set, which was made with PBE."}, "values": {"volume_Å3_per_atom": 17.64, "density_g_per_cm3": 5.62, "formation_energy_eV_per_atom": -0.979, "band_gap_eV": 0.0, "magnetic_order": "none"}, "structure": {"cell": {"a": 7.01, "b": 3.788, "c": 5.314}, "sites": [["Zr", "4c", 0.1759, 0.25, 0.1251], ["Si", "4c", 0.0426, 0.25, 0.6371]], "relaxed_in": "r²SCAN", "starting_structure": "a calculated one from the Materials Project", "before_relaxation": {"space_group": "Pnma", "cell": {"a": 7.007, "b": 3.793, "c": 5.317}, "sites": [["Zr", "4c", 0.1752, 0.25, 0.1246], ["Si", "4c", 0.0427, 0.25, 0.6369]]}}, "notes_on_the_results": {"notes": ["Relaxed ZrSi: space group Pnma, 8 atoms in the primitive cell, 17.64 Å³ per atom, 5.62 g/cm³", "Neighbours: Zr has 7 Si at 2.74 to 2.92 Å and 6 Zr (2 at 3.38 and 4 at 3.42 Å). Si has 2 Si at 2.46 Å (101° apart) and 7 Zr at 2.74 to 2.92 Å.", "Formation energy: −0.979 eV per atom, from ω-Zr (space group P6/mmm, lower in r²SCAN than its usual form) and Si (space group Fd-3m).", "Magnetism: no moments. No lower state came from starting with parallel spins.", "Band gap (r²SCAN): none, as the valence and conduction bands overlap, by at least 0.64 eV. The density of states at the Fermi level, averaged over about 0.1 eV, is 0.23 per eV per atom."]}, "run_times": {"this_calculation": ["ABINIT, r²SCAN single point, 4 runs (8 atoms): from 91 s (36 k-points, spin-polarised, light settings) to 3.6 min (320 k-points) on 16 vCPUs (AMD EPYC), summing to 10 min.", "The learned potential PET-OMat, finite-difference Hessian to precondition DFT's relaxation, 2 runs (8 atoms): 10 s each on 4 vCPUs (AMD EPYC).", "ABINIT, r²SCAN relaxation, 2 runs (8 atoms): 5.1 min (320 k-points, 2 steps) and 6.3 min (144 k-points, 3 steps) on 16 vCPUs (AMD EPYC).", "ABINIT, r²SCAN single point with band energies (8 atoms, 320 k-points, bands at 693 k-points): 16 min on 16 vCPUs (AMD EPYC).", "Together these used 10 vCPU-hours."]}}